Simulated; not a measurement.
{"formula": "RbNp2Br11", "space_group": "Ibam", "property": "relaxed structure and formation energy", "method": {"name": "r²SCAN+U (U = 1 eV on Np)", "program": "dft", "known_error": "On 18 oxides and halides of Np and Pu in our tests, each left out of the fit of its elements' energies, it missed measured formation enthalpies by 0.04 eV per atom on average, but, partly against estimated enthalpies, it put some halides 0.05 to 0.27 too low."}, "notes": ["A learned potential took the relaxation's first steps, and DFT finished it. No distortion of lower symmetry was looked for, except any that an order of spins or orbitals brings, so the crystal may be unstable against one.", "The values with spin–orbit coupling rest on a further run, with no atom moved and the spins started along c. All the others leave it out.", "The hull is built from a list of measured and predicted phases of these elements, in the same method. Most of those were relaxed by a learned potential and then loosely by DFT, which in a few left the potential's cell as it was.", "The energies of the metals with a U, and of O₂, F₂ and Cl₂, each have a shift that is fitted to measured formation enthalpies.", "In our tests on halides, partly against estimated enthalpies, the method favoured trivalent Np too much, by up to 0.25 eV per atom, which bears on the energy above the hull.", "A label such as Br1 counts that element's sites, in the structure's order.", "The formation energy is relative to bcc Rb, Np's fitted energy and solid Br₂.", "Our list of phases has no other structure of this formula, so none was compared.", "The moments on neptunium are the spins alone, without the orbital moment, which opposes the spin and is usually as large or larger. The real moments on neptunium, and their order, may be quite different, or they may vanish.", "Neptunium has no stable isotope, so this crystal is radioactive.", "The formation energy isn't corrected for spin–orbit coupling.", "In our tests on NpO₂ and PuO₂, the gap in r²SCAN+U was 0.9 to 1.4 eV too narrow (against the measured gaps in McCleskey et al., J. Appl. Phys. 113, 013515, 2013).", "r²SCAN+U can choose the wrong magnetic order, or give one to a crystal that really has none."], "caution": "Some of these results are doubtful; see the notes after them.", "values": {"formation_energy_eV_per_atom": -1.327, "energy_above_hull_meV_per_atom": 121, "band_gap_eV": 0.78, "gap_is_direct": false, "least_direct_gap_eV": 0.8, "density_g_per_cm3": 3.89, "volume_Å3_per_atom": 43.87, "magnetic_order": "antiferromagnetic", "kind_of_order_is_decided_in_this_method": true, "net_moment_μB_per_formula_unit": 0.0, "band_gap_with_spin_orbit_eV": 0.78, "dimensions_of_bonding": 3, "is_polar": false, "nearest_neighbours_Å": {"Np–Br": 2.62, "Rb–Br": 3.66}, "neighbours": {"Rb": "8 Br (4 at 3.66 and 4 at 3.67 Å)", "Np": "6 Br (1 at 2.62, 4 at 2.68 and 1 at 2.88 Å) [NpBr₆ octahedron]", "Br1": "2 Np at 2.88 Å (180° apart)", "Br2": "1 Np at 2.62 Å", "Br3": "1 Np at 2.68 Å and 1 Rb at 3.66 Å", "Br4": "1 Np at 2.68 Å and 1 Rb at 3.67 Å"}, "lowest_mixture_of_other_formulas": [{"formula": "NpBr4", "space_group": "C2/m", "share_of_atoms": 0.536, "formation_energy_eV_per_atom": -1.583, "structure_is_by_analogy": true}, {"formula": "Rb2NpBr6", "space_group": "P4/mnc", "share_of_atoms": 0.321, "formation_energy_eV_per_atom": -1.866, "structure_is_by_analogy": true}, {"formula": "Br2", "share_of_atoms": 0.143}], "energy_above_that_mixture_meV_per_atom": 121}, "structure": {"cell": {"a": 12.946, "b": 13.187, "c": 14.393}, "sites": [["Rb", "4a", 0, 0, 0.25], ["Np", "8j", 0.1516, 0.3402, 0], ["Br", "4d", 0.5, 0, 0], ["Br", "8j", 0.212, 0.693, 0], ["Br", "16k", 0.0429, 0.2413, 0.1301], ["Br", "16k", 0.2441, 0.0597, 0.3684]], "relaxed_in": "r²SCAN+U (U = 1 eV on Np)", "before_relaxation": {"source": "a calculated one from the Alexandria database", "space_group": "Ibam", "cell": {"a": 13.176, "b": 13.239, "c": 14.812}, "sites": [["Rb", "4a", 0, 0, 0.25], ["Np", "8j", 0.1461, 0.3402, 0], ["Br", "4d", 0.5, 0, 0], ["Br", "8j", 0.22, 0.6938, 0], ["Br", "16k", 0.0385, 0.2443, 0.1273], ["Br", "16k", 0.249, 0.0631, 0.3714]]}}, "notes_on_the_results": {"notes": ["Through its 6 Br, Np shares a corner with 1 Np (Np–Br–Np 180°). That count leaves out Rb.", "Occupations of the f shells' natural orbitals, out of 1 for each spin, with U = 1 eV on Np: Np, majority 1.00 × 2, 0.52, 0.38, 0.15, 0.12, 0.10 and minority 0.14, 0.13, 0.12, 0.07 × 2, 0.04, 0.00. These 5f orbitals are found without spin–orbit coupling, which would mix them, so the real states are combinations of them.", "The electrons with a U may settle in several states, and this is the lowest that a search found in this cell.", "The band gap is indirect, from Γ to the zone-boundary point k = (0.5, 0.5, 0). The least direct gap lies at Γ. Here k is in the reciprocal axes of the conventional cell."]}, "run_times": {"relaxation_and_ground_state": ["The learned potential PET-OMat, first guess at the structure, which DFT may not use (28 atoms): 11 s on 4 vCPUs (AMD EPYC).", "r²SCAN+U single point, 5 runs (28 atoms): from 99 s (4 k-points, spin-polarised, light settings) to 7.0 min (2×2×2 k-mesh, spin-polarised) on 4 vCPUs (Intel Xeon), summing to 19 min.", "r²SCAN+U single point, 10 runs (spin-polarised): from 51 s (28 atoms, 16 k-points, light settings) to 2.8 min (28 atoms, 32 k-points) on 16 vCPUs (Intel Xeon), summing to 17 min.", "r²SCAN+U search for the lowest filling of the orbitals, 2 runs (28 atoms, 4 k-points, spin-polarised, light settings): 2.1 to 4.6 min each on 4 vCPUs (Intel Xeon).", "r²SCAN+U relaxation, 3 runs (28 atoms, spin-polarised): from 3.7 min (32 k-points, 2 steps) to 14 min (16 k-points, 17 steps) on 16 vCPUs (Intel Xeon), summing to 27 min.", "r²SCAN+U single point with band energies, 3 runs (28 atoms, spin-polarised): from 2.5 min (16 k-points, bands at 15 k-points) to 3.5 min (32 k-points, bands at 51 k-points) on 16 vCPUs (Intel Xeon), summing to 9.0 min.", "r²SCAN+U+SOC single point with band energies (28 atoms, 16 k-points, bands at 15 k-points): 15 min on 32 vCPUs (Intel Xeon).", "Together these used 24 vCPU-hours."]}}